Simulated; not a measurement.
{"formula": "Rb2MnP4O12", "space_group": "P2_1/c", "property": "electric field gradients and quadrupole couplings", "method": {"name": "r²SCAN+U (U = 1.7 eV on Mn)", "program": "dft", "known_error": "In our tests on 74 crystals, none a known magnet or with a U, 83 quadrupole couplings lay typically 10% from the measured ones, but small ones can be far off, and in four salts with nearly degenerate d orbitals Fe's Mössbauer splittings were mostly 1.6 to 3 times too large."}, "notes": ["The gradients are for atoms at rest. Vzz is the tensor's principal value of largest size. A coupling is the size of eQVzz/h, for the isotope's tabulated quadrupole moment Q (Stone, IAEA, INDC(NDS)-0833, 2021). A site's number counts its element's sites in the structure's order.", "The gradients are those of the magnetic state, whose order, uneven filling of the orbitals or slight distortion can give a site a gradient or an asymmetry that the structure's symmetry forbids. Where it makes a site's atoms differ, the largest is given. An NQR line leaves out the hyperfine field of that order, which would split it.", "The remaining notes are on the crystal's structure and ground state.", "In our tests on oxides of divalent Mn or Ni, the gap in r²SCAN with a U was mostly too narrow, by up to 1.8 eV.", "r²SCAN+U can choose the wrong magnetic order, or give one to a crystal that really has none."], "caution": "Some of these results are doubtful; see the notes after them.", "structure": {"cell": {"a": 7.83, "b": 13.077, "c": 12.321, "beta": 116.11}, "sites": [["Rb", "4e", 0.0614, 0.118, 0.1364], ["Rb", "4e", 0.4335, 0.1366, 0.8393], ["Mn", "4e", 0.244, 0.1498, 0.483], ["P", "4e", 0.0799, 0.5899, 0.9125], ["P", "4e", 0.117, 0.6858, 0.7039], ["P", "4e", 0.4271, 0.6679, 0.3393], ["P", "4e", 0.4462, 0.5676, 0.1283], ["O", "4e", 0.0572, 0.2487, 0.3389], ["O", "4e", 0.0708, 0.0207, 0.382], ["O", "4e", 0.0964, 0.1436, 0.6002], ["O", "4e", 0.1231, 0.5993, 0.6283], ["O", "4e", 0.1709, 0.6523, 0.84], ["O", "4e", 0.2381, 0.6117, 0.0466], ["O", "4e", 0.3027, 0.7455, 0.2326], ["O", "4e", 0.3245, 0.6257, 0.4051], ["O", "4e", 0.382, 0.2163, 0.091], ["O", "4e", 0.4098, 0.1402, 0.3764], ["O", "4e", 0.4551, 0.0435, 0.606], ["O", "4e", 0.4528, 0.5755, 0.2603]], "relaxed_in": "r²SCAN+U (U = 1.7 eV on Mn)", "starting_structure": "a calculated one from the Materials Project"}, "values": {"sites": {"Rb1": {"Vzz_1e21_V_per_m2": 1.38, "asymmetry": 0.87, "isotope": "87Rb", "quadrupole_coupling_size_MHz": 4.46, "highest_NQR_line_MHz": 2.5}, "Rb2": {"Vzz_1e21_V_per_m2": 3.81, "asymmetry": 0.88, "isotope": "87Rb", "quadrupole_coupling_size_MHz": 12.3, "highest_NQR_line_MHz": 6.91}, "Mn": {"Vzz_1e21_V_per_m2": 1.22, "asymmetry": 0.5, "Vzz_axis": "at 84° to its shortest bond (to O)", "isotope": "55Mn", "quadrupole_coupling_size_MHz": 9.74, "highest_NQR_line_MHz": 2.8}, "P1": {"Vzz_1e21_V_per_m2": -7.58, "asymmetry": 0.5}, "P2": {"Vzz_1e21_V_per_m2": -8.02, "asymmetry": 0.57}, "P3": {"Vzz_1e21_V_per_m2": -7.94, "asymmetry": 0.61}, "P4": {"Vzz_1e21_V_per_m2": -7.76, "asymmetry": 0.47}, "O1": {"Vzz_1e21_V_per_m2": 8.81, "asymmetry": 0.24, "isotope": "17O", "quadrupole_coupling_size_MHz": 5.45, "highest_NQR_line_MHz": 1.62}, "O2": {"Vzz_1e21_V_per_m2": 8.31, "asymmetry": 0.33, "isotope": "17O", "quadrupole_coupling_size_MHz": 5.15, "highest_NQR_line_MHz": 1.51}, "O3": {"Vzz_1e21_V_per_m2": 8.48, "asymmetry": 0.25, "isotope": "17O", "quadrupole_coupling_size_MHz": 5.25, "highest_NQR_line_MHz": 1.56}, "O4": {"Vzz_1e21_V_per_m2": 7.64, "asymmetry": 0.28, "isotope": "17O", "quadrupole_coupling_size_MHz": 4.73, "highest_NQR_line_MHz": 1.4}, "O5": {"Vzz_1e21_V_per_m2": 13.8, "asymmetry": 0.44, "isotope": "17O", "quadrupole_coupling_size_MHz": 8.54, "highest_NQR_line_MHz": 2.47}, "O6": {"Vzz_1e21_V_per_m2": 13.7, "asymmetry": 0.39, "isotope": "17O", "quadrupole_coupling_size_MHz": 8.49, "highest_NQR_line_MHz": 2.48}, "O7": {"Vzz_1e21_V_per_m2": 13.7, "asymmetry": 0.44, "isotope": "17O", "quadrupole_coupling_size_MHz": 8.46, "highest_NQR_line_MHz": 2.45}, "O8": {"Vzz_1e21_V_per_m2": 7.58, "asymmetry": 0.27, "isotope": "17O", "quadrupole_coupling_size_MHz": 4.69, "highest_NQR_line_MHz": 1.39}, "O9": {"Vzz_1e21_V_per_m2": 8.62, "asymmetry": 0.18, "isotope": "17O", "quadrupole_coupling_size_MHz": 5.34, "highest_NQR_line_MHz": 1.59}, "O10": {"Vzz_1e21_V_per_m2": 8.65, "asymmetry": 0.1, "isotope": "17O", "quadrupole_coupling_size_MHz": 5.36, "highest_NQR_line_MHz": 1.6}, "O11": {"Vzz_1e21_V_per_m2": 8.57, "asymmetry": 0.22, "isotope": "17O", "quadrupole_coupling_size_MHz": 5.31, "highest_NQR_line_MHz": 1.58}, "O12": {"Vzz_1e21_V_per_m2": 13.4, "asymmetry": 0.44, "isotope": "17O", "quadrupole_coupling_size_MHz": 8.29, "highest_NQR_line_MHz": 2.4}}}, "ground_state": {"method": "r²SCAN+U", "program": "dft", "energy_above_hull_meV_per_atom": 0, "magnetic_order": "antiferromagnetic", "kind_of_order_is_decided_in_this_method": false}, "notes_on_the_results": {"notes": ["By Löwdin's projections, Mn's d orbitals hold 5.18 electrons, and dxy + dx²−y² − (dxz + dyz)/2 − dz² is 0.00, with z along the axis of Vzz. These counts move charge from anions to cations, so they compare only between sites with like neighbours, and to about 0.03 electron. A positive imbalance makes Vzz more positive, but uneven p orbitals, which aren't counted, often outweigh it.", "Where the asymmetry is near 1, Vzz's sign and axis say little.", "The remaining notes are on the crystal's structure and ground state.", "The magnetic order is undecided, since the lowest states are too close to rank with confidence.", "The gap depends on the order: in r²SCAN+U and on the same k-points, another state, with a net moment of 2.5 μB per formula unit, has a gap that is 0.08 eV narrower."]}, "run_times": {"this_property": ["r²SCAN+U single point with electric field gradients (76 atoms, 45 k-points, spin-polarised): 6.9 min on 16 vCPUs (Intel Xeon).", "r²SCAN+U single point (76 atoms, 45 k-points, spin-polarised): 7.6 min on 16 vCPUs (AMD EPYC).", "Together these used 3.9 vCPU-hours."]}}